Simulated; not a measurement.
{"formula": "Ca2SnBi2", "space_group": "P6_3/mmc", "property": "relaxed structure and formation energy", "method": {"name": "r²SCAN+rVV10", "program": "our DFT code"}, "notes": ["A learned potential took the relaxation's first steps, and DFT finished it. No distortion of lower symmetry was looked for, except any that an order of spins or orbitals brings, so the crystal may be unstable against one.", "The values with spin–orbit coupling rest on a further run, with no atom moved. All the others leave it out. In our tests on six compounds, our DFT code and VASP differed by 0.01 eV per atom on average in the coupling's effect on the formation energy.", "The hull is built from a list of measured and predicted phases of these elements, in the same method. Most of those were relaxed by a learned potential and then loosely by DFT, which in a few left the potential's cell as it was.", "Without spin–orbit coupling, which lowers free atoms of Tl, Pb, Bi and Po, the cohesive energy is too high.", "The states at the Fermi level are averaged over about 0.1 eV.", "A label such as Bi1 counts that element's sites, in the structure's order.", "The formation energy is relative to fcc Ca, grey Sn and rhombohedral Bi.", "Our list of phases has no other structure of this formula, so none was compared."], "values": {"formation_energy_eV_per_atom": -0.646, "energy_above_hull_meV_per_atom": 104, "cohesive_energy_eV_per_atom": 3.24, "band_gap_eV": 0.0, "states_at_fermi_level_per_eV_per_atom": 0.19, "unenhanced_sommerfeld_coefficient_mJ_per_K2_per_mol_of_atoms": 0.45, "density_g_per_cm3": 6.4, "volume_Å3_per_atom": 31.99, "magnetic_order": "none", "formation_energy_with_spin_orbit_eV_per_atom": -0.635, "band_gap_with_spin_orbit_eV": 0.0, "states_at_fermi_level_with_spin_orbit_per_eV_per_atom": null, "dimensions_of_bonding": 3, "is_polar": false, "nearest_neighbours_Å": {"Sn–Bi": 2.98, "Ca–Bi": 3.29}, "neighbours": {"Ca": "6 Bi (3 at 3.29 and 3 at 3.63 Å), 3 Sn at 3.63 Å and 4 Ca (3 at 4.07 and 1 at 4.16 Å)", "Sn": "5 Bi (3 at 2.98 and 2 at 3.46 Å) and 6 Ca at 3.63 Å", "Bi1": "6 Ca at 3.29 Å and 2 Sn at 3.46 Å", "Bi2": "3 Sn at 2.98 Å and 6 Ca at 3.63 Å"}, "lowest_mixture_of_other_formulas": [{"formula": "Ca11Bi10", "space_group": "I4/mmm", "share_of_atoms": 0.7, "formation_energy_eV_per_atom": -0.98, "structure_is_from": "the Materials Project"}, {"formula": "Sn", "share_of_atoms": 0.2}, {"formula": "CaBi2", "space_group": "Cmcm", "share_of_atoms": 0.1, "formation_energy_eV_per_atom": -0.641, "structure_is_from": "the Materials Project"}], "energy_above_that_mixture_meV_per_atom": 104}, "structure": {"cell": {"a": 5.163, "c": 13.856}, "sites": [["Ca", "4f", "1/3", "2/3", 0.6], ["Sn", "2b", 0, 0, 0.25], ["Bi", "2a", 0, 0, 0], ["Bi", "2c", "1/3", "2/3", 0.25]], "relaxed_in": "r²SCAN+rVV10", "before_relaxation": {"source": "a calculated one from the Alexandria database", "space_group": "P6_3/mmc", "cell": {"a": 5.209, "c": 14.118}, "sites": [["Ca", "4f", "1/3", "2/3", 0.5991], ["Sn", "2b", 0, 0, 0.25], ["Bi", "2a", 0, 0, 0], ["Bi", "2c", "1/3", "2/3", 0.25]]}}, "notes_on_the_results": {"notes": ["No lower state came from starting with parallel or opposed spins.", "Its electrons could fill whole bands, but these overlap the next by at least 0.98 eV.", "No value is given for the states at the Fermi level with spin–orbit coupling, since the k-mesh may be too coarse for them."], "on_the_method": {"known_error": "On compounds with a large volume per atom in our tests, it missed measured formation enthalpies by 0.06 eV per atom and volumes by 1.7% on average. Its competing phases and elements may have used any of our builds. Put on one zero, their energies agreed within 0.13 meV per atom in nine of ten, but about one magnetic run in fifty ended in another state."}}, "run_times": {"relaxation_and_ground_state": ["The learned potential PET-MAD, first guess at the structure, which DFT may not use (10 atoms): 15 s on 4 vCPUs (AMD EPYC).", "Our DFT code, r²SCAN+rVV10 single point, 8 runs (10 atoms): from 10 s (147 k-points, light settings) to 24 s (147 k-points, spin-polarised, light settings) on 4 vCPUs (AMD EPYC), summing to 2.0 min.", "Our DFT code, r²SCAN+rVV10 single point, 3 runs (20 atoms, spin-polarised, light settings): from 10 s (98 k-points) to 15 s (72 k-points) on 16 vCPUs (AMD EPYC), summing to 38 s.", "Our DFT code, r²SCAN+rVV10 relaxation, 2 runs (10 atoms, 4 steps): 9 s (147 k-points) and 12 s (400 k-points) on 16 vCPUs (AMD EPYC).", "Our DFT code, r²SCAN+rVV10 single point with band energies (10 atoms, 192 k-points, bands at 87 k-points): 12 s on 16 vCPUs (AMD EPYC).", "Our DFT code, r²SCAN+rVV10 single point with density of states (10 atoms, 108 k-points, 864-point k-mesh for the density of states): 11 s on 16 vCPUs (AMD EPYC).", "Our DFT code, r²SCAN+rVV10+SOC single point with density of states (10 atoms, 108 k-points, 864-point k-mesh for the density of states): 28 s on 16 vCPUs (AMD EPYC).", "Together these used 38 vCPU-minutes."]}}